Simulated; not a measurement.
{"material": "I4/mcm Ta₂Si(112) on P6₃/mmc Zr(0001)", "family": "joints between two conductors", "design": {"substrate": "Zr", "film": "Ta2Si", "fit": 1}, "method": "One abrupt interface between two stoichiometric slabs in vacuum, at 0 K, with the film strained to the substrate. Indices are on the axes of each space group's standard setting. Each crystal was relaxed beforehand in r²SCAN+rVV10 in VASP. The learned potential PET-MAD ranked its faces and endings, and with D3 chose the arrangement, and but for magnetic metals and some other magnets set the film's thinning and inner displacements and each slab's far face, which DFT holds as they are. r²SCAN+rVV10 in our DFT code (PAW, 480 eV, dipole correction) relaxed up to 6 Å on each side of the interface, and the same atoms of each slab alone, for up to three pairs of endings. The values are those of the pair with the highest work of separation less the cost of its two cuts, which is the potential's less what the bare slabs gain in DFT.", "check_against_measurements": {"summary": "The works were compared with published values for 30 pairs. The 6 pairs of solid elements, whose values rest on estimated surface energies, were 0.27 J/m² off (root mean square), but the 24 of a metal on a carbide, nitride or boride, mostly measured as liquid drops and then raised by 28% (the median by which the solid metals' calculated surface energies exceed their liquids' measured surface tensions), were 1.3 J/m² too high on average, and their differences hardly beat predicting none (1.15 against 1.26 J/m²). The work functions of 41 faces, nearly all of elements, were 0.31 eV off, and 0.11 eV too low on average. Works between other compounds, and the distance, are unchecked. About a fifth of the library was added after this comparison: most of its magnets, ordered alloys and semimetals, every crystal of over 24 atoms, and those with Pr, Nd or a noble gas.", "properties": {"work of separation": {"bar": "missed, with an error in a change of 1.18 J/m², against a bar of 0.45 and 1.44 for predicting no change", "least_change_taken_as_resolved": "1.45 J/m²"}, "contact potential": {"bar": "missed, with an error in a change of 0.41 eV, against a bar of 0.30 and 0.82 for predicting no change", "least_change_taken_as_resolved": "0.45 eV"}}}, "warnings": ["Nothing tests how far the two crystals would react in time, or whether this interface could be grown. Other faces, endings or oxygen contents can give very different values."], "substrate": {"formula": "Zr", "space_group": "P6_3/mmc", "lattice_lengths_A": [3.236, 3.236, 5.14], "face": "(0001)", "cells_in_the_ending": 1, "outer_planes_before_relaxing": "Zr, Zr at 2.6 Å", "bare_work_function_eV": 4.39}, "film": {"formula": "Ta2Si", "space_group": "I4/mcm", "lattice_lengths_A": [6.152, 6.152, 5.042], "face": "(112)", "cells_in_the_ending": 1, "outer_planes_before_relaxing": "Ta, Ta₂Si₂ at 0.7 Å, Ta at 1.4 Å, Ta at 2.2 Å", "on_the_relaxed_bare_face": "each element's outermost atom lies at a depth of 0.0 Å for Ta and 0.2 Å for Si", "note": "The lattice lengths are the unstrained crystal's, and the bare levels the strained film's.", "bare_work_function_eV": 4.07}, "fit": "2 cells of Ta₂Si(112) on 9 of Zr(0001), with [1-31] along [11-20], in 81.6 Å² and 117 atoms; the film is strained by −3.4% and −3.5% in the plane and +2.4% along its normal", "values": {"work_of_separation_J_per_m2": 4.14, "shortest_distance_across_A": 2.7, "contact_potential_eV": -0.32}, "standard_errors": {}, "definitions": {"work_of_separation_J_per_m2": "The energy to part the interface into two relaxed slabs, with the film still strained.", "shortest_distance_across_A": "The shortest distance between an atom of the substrate and one of the film.", "contact_potential_eV": "The film's work function less the substrate's, on the bare faces that join."}, "search": ["the learned potential PET-MAD, with D3's dispersion, relaxed 48 placings of 3 pairs of endings, and has a work of separation of 4.64 J/m² for this one", "Zr ends, before relaxing and in one cell of its face, in Zr, Zr at 2.6 Å", "Ta₂Si ends, before relaxing and in one cell of its face, in Ta, Ta₂Si₂ at 0.7 Å, Ta at 1.4 Å, Ta at 2.2 Å"], "other_endings": ["in the same DFT with Ta₂Si ending in Ta, Ta at 0.8 Å, Ta₂Si₂ at 1.5 Å, Ta at 2.2 Å, which ranks 0.36 J/m² behind: contact potential −0.74 eV and work of separation 3.93 J/m², with a bare work function of 3.65 eV for Ta₂Si and Ta–Zr nearest across (its joined cell's furthest atom, of Zr, moved 1.02 Å)", "in the same DFT with Ta₂Si ending in Ta₂Si₂, Ta at 0.7 Å, Ta at 1.5 Å, Ta₂Si₂ at 2.2 Å, which ranks 0.44 J/m² behind: contact potential −0.21 eV and work of separation 3.85 J/m², with a bare work function of 4.18 eV for Ta₂Si and Si–Zr nearest across (its joined cell's furthest atom, of Zr, moved 0.66 Å)"], "bonding": "shortest distance across 2.70 Å (Si–Zr, the film's atom first); contacts within 1.17 times their covalent radii and 0.7 Å of both atoms' shortest: Si–Zr 12.2 per nm² at 2.70–3.24 Å, Ta–Zr 23.3 per nm² at 2.78–3.42 Å", "structure": {"cell_A": [[9.709, 0.0, 0.0], [-4.854, 8.408, 0.0], [0.0, 0.0, 38.4]], "symbols": "Zr Zr Zr Zr Zr Zr Zr Zr Zr Zr Zr Zr Zr Zr Zr Zr Zr Zr Zr Zr Zr Zr Zr Zr Zr Zr Zr Zr Zr Zr Zr Zr Zr Zr Zr Zr Zr Zr Zr Zr Zr Zr Zr Zr Zr Ta Ta Ta Si Si Ta Ta Ta Ta Si Si Ta Ta Ta Ta Si Si Ta Ta Ta Ta Si Si Ta Ta Ta Ta Si Si Ta Ta Ta Ta Si Si Ta Ta Ta Ta Si Si Ta Ta Ta Ta Si Si Ta Ta Ta Ta Si Si Ta Ta Ta Ta Si Si Ta Ta Ta Ta Si Si Ta Ta Ta Ta Si Si Ta", "substrate_atoms": 45, "positions_from_the_learned_potential_A": [[1.61, 0.93, 7.13], [0.0, 1.87, 9.56], [1.62, 0.93, 12.16], [0.04, 1.85, 14.7], [1.84, 1.04, 17.22], [-0.01, 3.74, 7.13], [-1.62, 4.67, 9.56], [-0.0, 3.74, 12.16], [-1.63, 4.61, 14.68], [-0.26, 3.69, 17.45], [-1.63, 6.54, 7.13], [-3.24, 7.47, 9.56], [-1.62, 6.54, 12.16], [-3.23, 7.48, 14.69], [-1.52, 6.53, 17.06], [4.84, 0.93, 7.13], [3.24, 1.87, 9.56], [4.85, 0.93, 12.16], [3.39, 1.92, 14.87], [5.07, 0.63, 17.94], [3.22, 3.74, 7.13], [1.62, 4.67, 9.56], [3.24, 3.74, 12.16], [1.56, 4.5, 14.79], [3.15, 3.94, 17.88], [1.61, 6.54, 7.13], [0.0, 7.47, 9.56], [1.62, 6.54, 12.16], [0.01, 7.54, 14.71], [1.71, 6.45, 17.0], [8.08, 0.93, 7.13], [6.47, 1.87, 9.56], [8.09, 0.93, 12.16], [6.45, 1.84, 14.71], [8.04, 0.86, 17.08], [6.46, 3.74, 7.13], [4.86, 4.67, 9.56], [6.47, 3.74, 12.16], [4.74, 4.75, 14.81], [6.27, 3.72, 17.19], [4.84, 6.54, 7.13], [3.24, 7.47, 9.56], [4.85, 6.54, 12.16], [3.29, 7.44, 14.61], [5.02, 6.8, 17.41], [4.21, 2.09, 31.27], [8.56, 0.24, 30.66], [1.21, 1.61, 30.67], [4.31, 6.22, 31.09], [-1.85, 8.28, 31.1], [0.6, 8.34, 30.06], [-3.67, 7.33, 29.46], [3.05, 1.37, 28.64], [5.42, 2.74, 28.62], [-1.26, 7.32, 28.58], [4.84, 5.24, 28.58], [0.03, 0.92, 27.88], [5.41, 0.02, 27.11], [4.88, 6.67, 26.4], [-2.51, 8.0, 26.39], [2.99, 8.37, 26.39], [1.81, 2.08, 26.42], [4.23, 2.01, 25.68], [-0.05, 1.13, 24.94], [-0.59, 7.74, 24.21], [6.58, 0.67, 24.2], [2.37, 1.05, 24.19], [3.6, 7.38, 24.2], [-3.67, 7.3, 23.48], [4.16, 2.2, 22.71], [8.46, 0.4, 21.98], [1.1, 1.77, 22.0], [4.17, 6.33, 21.95], [3.0, 0.02, 22.04], [0.58, 8.38, 21.23], [-3.69, 7.41, 20.53], [2.99, 1.49, 19.94], [5.36, 2.85, 19.93], [-1.27, 7.47, 19.63], [4.78, 5.28, 19.63], [-0.03, 0.99, 19.35], [1.78, 6.29, 31.27], [6.13, 4.44, 30.66], [-1.22, 5.81, 30.67], [6.74, 2.02, 31.09], [0.58, 4.08, 31.1], [3.03, 4.13, 30.06], [-1.24, 3.13, 29.46], [0.62, 5.57, 28.64], [2.99, 6.94, 28.62], [1.17, 3.11, 28.58], [7.27, 1.03, 28.58], [-2.4, 5.12, 27.88], [2.98, 4.22, 27.11], [7.31, 2.46, 26.4], [-0.08, 3.8, 26.39], [5.42, 4.17, 26.39], [-0.62, 6.28, 26.42], [1.8, 6.22, 25.68], [-2.48, 5.34, 24.94], [1.83, 3.54, 24.2], [4.15, 4.89, 24.19], [-0.05, 5.26, 24.18], [6.04, 3.17, 24.21], [-1.21, 3.12, 23.48], [1.73, 6.41, 22.68], [6.05, 4.64, 22.01], [-1.29, 5.98, 21.97], [6.61, 2.11, 22.04], [0.58, 4.26, 21.95], [3.02, 4.19, 21.21], [-1.28, 3.19, 20.55], [0.53, 5.71, 19.67], [2.92, 7.07, 19.66], [1.18, 3.21, 19.65], [7.16, 1.11, 19.67], [-2.41, 5.21, 19.38]], "relaxed_positions_A": [[1.61, 0.93, 7.13], [0.0, 1.87, 9.56], [1.62, 0.93, 12.16], [0.0, 1.89, 14.68], [1.8, 1.04, 17.22], [-0.01, 3.74, 7.13], [-1.62, 4.67, 9.56], [0.0, 3.74, 12.16], [-1.62, 4.63, 14.66], [-0.18, 3.75, 17.36], [-1.63, 6.54, 7.13], [-3.24, 7.47, 9.56], [-1.62, 6.54, 12.16], [-3.25, 7.48, 14.68], [-1.56, 6.5, 17.09], [4.84, 0.93, 7.13], [3.24, 1.87, 9.56], [4.85, 0.93, 12.16], [3.34, 1.95, 14.86], [4.99, 0.77, 17.75], [3.22, 3.74, 7.13], [1.62, 4.67, 9.56], [3.24, 3.74, 12.16], [1.55, 4.55, 14.78], [3.18, 3.92, 17.83], [1.61, 6.54, 7.13], [0.0, 7.47, 9.56], [1.62, 6.54, 12.16], [-0.05, 7.57, 14.73], [1.7, 6.5, 17.03], [8.08, 0.93, 7.13], [6.47, 1.87, 9.56], [8.09, 0.93, 12.16], [6.39, 1.84, 14.73], [8.03, 0.97, 17.16], [6.46, 3.74, 7.13], [4.86, 4.67, 9.56], [6.47, 3.74, 12.16], [4.72, 4.76, 14.8], [6.31, 3.77, 17.17], [4.84, 6.54, 7.13], [3.24, 7.47, 9.56], [4.85, 6.54, 12.16], [3.28, 7.5, 14.63], [4.95, 6.76, 17.33], [4.17, 2.14, 31.36], [8.52, 0.29, 30.75], [1.17, 1.66, 30.75], [4.26, 6.27, 31.18], [-1.89, 8.33, 31.19], [0.56, 8.39, 30.14], [-3.71, 7.38, 29.55], [3.01, 1.42, 28.72], [5.37, 2.79, 28.71], [-1.3, 7.37, 28.66], [4.8, 5.29, 28.67], [-0.02, 0.97, 27.97], [5.36, 0.07, 27.2], [4.84, 6.72, 26.49], [-2.55, 8.05, 26.48], [2.95, 8.42, 26.48], [1.76, 2.13, 26.51], [4.18, 2.06, 25.77], [-0.09, 1.18, 25.03], [-0.64, 7.74, 24.27], [6.58, 0.71, 24.26], [2.34, 1.06, 24.26], [3.58, 7.4, 24.28], [-3.71, 7.35, 23.5], [4.16, 2.18, 22.78], [8.45, 0.38, 22.05], [1.12, 1.78, 22.04], [4.17, 6.31, 21.97], [2.98, 0.03, 22.07], [0.56, 8.36, 21.29], [-3.66, 7.37, 20.51], [3.03, 1.45, 19.94], [5.39, 2.8, 19.88], [-1.19, 7.45, 19.62], [4.82, 5.23, 19.6], [-0.05, 0.91, 19.41], [1.74, 6.34, 31.36], [6.09, 4.49, 30.75], [-1.26, 5.86, 30.75], [6.69, 2.07, 31.18], [0.53, 4.13, 31.19], [2.98, 4.18, 30.14], [-1.28, 3.18, 29.55], [0.58, 5.62, 28.72], [2.95, 6.99, 28.71], [1.12, 3.16, 28.66], [7.23, 1.08, 28.67], [-2.44, 5.17, 27.97], [2.94, 4.27, 27.2], [7.27, 2.51, 26.49], [-0.12, 3.85, 26.48], [5.38, 4.22, 26.48], [-0.66, 6.33, 26.51], [1.76, 6.27, 25.77], [-2.52, 5.39, 25.03], [1.78, 3.54, 24.25], [4.16, 4.92, 24.24], [-0.08, 5.27, 24.24], [6.02, 3.2, 24.28], [-1.25, 3.15, 23.49], [1.75, 6.37, 22.77], [6.03, 4.59, 22.04], [-1.29, 5.99, 22.01], [6.6, 2.1, 22.04], [0.57, 4.25, 21.97], [3.01, 4.17, 21.22], [-1.28, 3.12, 20.5], [0.59, 5.65, 19.73], [2.95, 6.98, 19.74], [1.21, 3.15, 19.61], [7.12, 1.0, 19.7], [-2.34, 5.2, 19.43]], "largest_force_eV_per_A": 0.072}, "run_times": ["structure search with the learned potential PET-MAD and D3 (117 atoms): 192 s on 16 vCPUs (AMD EPYC).", "r²SCAN+rVV10 relaxation of a slab in our DFT code, 7 runs (45 to 117 atoms): 45 to 382 s each on 16 vCPUs (AMD EPYC).", "r²SCAN+rVV10 single point of a slab in our DFT code, 7 runs (45 to 117 atoms): 51 to 241 s each on 16 vCPUs (AMD EPYC, Intel Xeon)."]}